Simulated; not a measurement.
{"formula": "La3TiBi5", "space_group": "P6_3/mcm", "property": "dilute substitutional solute", "of": {"solute": "Cu"}, "method": {"name": "r²SCAN+rVV10 supercell, relaxed in a fixed cell and corrected for its strain", "program": "dft", "known_error": "In pure non-magnetic metals, plain r²SCAN missed 22 measured heats of solution by 0.13 eV on average and up to 0.5, 32 changes of volume by 0.6 Å³ and up to 3.8, with transition metals' the worst, and 18 bindings with a vacancy by 0.07 eV and up to 0.2, and all three heats at saturation were 0.3 to 0.7 eV too high; no compound was checked."}, "notes": ["One atom of Cu took the place of one of Ti or La or Bi in a supercell of 54 atoms that repeats every 9.8 Å, and the atoms were relaxed in the fixed cell. Each of four unlike sites was calculated.", "An element's sites are numbered in the order in which the structure lists them.", "The values leave out spin–orbit coupling."], "caution": "Some of these results are doubtful; see the notes after them.", "structure": {"cell": {"a": 9.751, "c": 6.455}, "sites": [["La", "6g", 0.3813, 0, 0.25], ["Ti", "2b", 0, 0, 0], ["Bi", "4d", "1/3", "2/3", 0], ["Bi", "6g", 0.7496, 0, 0.25]], "relaxed_in": "r²SCAN+rVV10", "starting_structure": "a measured one from the Crystallography Open Database"}, "values": {"heat_of_solution_from_its_element_eV": null, "heat_of_solution_at_saturation_eV": null, "change_of_volume_Å3_per_solute_atom": null}, "ground_state": {"method": "r²SCAN+rVV10", "program": "dft", "energy_above_hull_meV_per_atom": 0, "magnetic_order": "none"}, "notes_on_the_results": {"notes": ["With the Cu on Bi1, a check fails. It changes the moments of atoms over 5.6 Å away by up to 0.3 μB, so the supercell has left the crystal's magnetic state. So the numbers below are only as calculated, and none counts as a value.", "Its heat of solution on Ti is 1.28 eV, counted from fcc Cu (space group Fm-3m). That is for the growth of the host that favours the solute most, with a chemical potential, counted from the element at 0 K, of −0.76 eV for Ti, in equilibrium with solid LaBi₂ from our own calculations and solid LaBi from the Materials Project. The heat would be 1.53 eV on La, 1.58 eV on Bi2 and 1.83 eV on Bi1, in the growth that favours each. So those differences needn't be site preferences. The Cu prefers the site of Ti to that of La by 0.37 eV where the host is grown poorest in Ti, the site of Ti to that of La by 0.10 eV where it is poorest in La, and the site of Bi2 to that of Ti by 0.04 eV where it is poorest in Bi. None of the compounds of Cu that were calculated would form first in that growth, so the heat at saturation is the same. The higher the heat at saturation, the less dissolves.", "With the Cu on Ti, relaxing moves the nearest atoms: 6 Bi by 0.01 Å inwards; 2 Ti by 0.06 Å inwards. The Cu stays on the site, and as nearest neighbours has 6 Bi at 2.91 Å and 2 Ti at 3.17 Å. By the cell's stress and the host's bulk modulus, each atom of Cu would shrink the crystal by 0.5 Å³, or 2% of a mean atom's volume. The Cu has next to no moment.", "On La the Cu would change the volume by −3.8 Å³, ends 1.34 Å off the site, and has 3 Bi at 2.61 to 2.67 Å and 1 Ti at 2.73 Å. On Bi2 it would change the volume by −5.6 Å³, ends 0.53 Å off the site, and has 2 Ti at 2.63 Å and 2 La at 3.12 Å.", "No site between the atoms was calculated. Each cell was relaxed again after the Cu had been pushed 0.3 Å off its place, so that no symmetry could hold it. That lowered the cell's energy by 0.15 eV for the lone Cu on La, and the results above are for that form. A lower form may still have been missed. Zero-point motion and the entropy of vibrations are left out."]}, "run_times": {"this_property": ["Choice of a supercell: 3 s on 16 vCPUs (AMD EPYC).", "r²SCAN+rVV10 single point (18 atoms, 324 k-points): 61 s on 4 vCPUs (Intel Xeon 6975P-C).", "r²SCAN+rVV10 single point, 12 runs: from 16 s (18 atoms, 324 k-points) to 6.7 min (54 atoms, 108 k-points, spin-polarised) on 16 vCPUs, summing to 32 min.", "r²SCAN+rVV10 relaxation in a fixed cell, 14 runs (54 atoms, 18 k-points): from 28 s (5 steps) to 7.0 min (spin-polarised, 7 steps) on 16 vCPUs, summing to 28 min.", "Together these used 16 vCPU-hours.", "Its runs, timed or not, include those on the perfect crystal, but not any shared ones behind its elements' energies and its competing phases."]}}